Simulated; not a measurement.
{"formula": "Sr4RhO6", "space_group": "R-3c", "property": "magnetic ground state among collinear orders", "method": {"name": "r²SCAN", "program": "dft", "known_error": "On insulators without a U in our tests, it told rightly whether a magnet has a net moment or is an antiferromagnet in 124 of 135, missed measured ordered moments by 0.4 μB on average, and gave an order to 9 of 22 that really have none."}, "notes": ["The moments are spins alone, and a site's is that within a sphere whose radius is about 0.4 of its atom's shortest bond. That holds only a third to three quarters of a 4d or 5d ion's spin."], "caution": "Some of these results are doubtful; see the notes after them.", "structure": {"cell": {"a": 9.725, "c": 11.852}, "sites": [["Sr", "6a", 0, 0, 0.25], ["Sr", "18e", 0.3677, 0, 0.25], ["Rh", "6b", 0, 0, 0], ["O", "36f", 0.0267, 0.1842, 0.4009]], "relaxed_in": "r²SCAN", "starting_structure": "a calculated one from the Materials Project"}, "values": {"magnetic_order": "ferromagnetic", "kind_of_order_is_decided_in_this_method": false, "net_moment_μB_per_formula_unit": 1.0, "magnetisation_T": 0.072, "site_moments_μB": {"Rh": 0.52, "O": [0.09, 0.06, 0.01]}, "list_of_orders_from_another_structure_or_filling": [{"order": "parallel spins", "energy_meV_per_magnetic_atom": 0}, {"order": "spins opposed in all of the Rh–Rh pairs at 5.93 Å and none at 5.94 Å", "energy_meV_per_magnetic_atom": 0.1}, {"order": "spins opposed in none of the Rh–Rh pairs at 5.93 Å and half at 5.94 Å", "energy_meV_per_magnetic_atom": 2.5}, {"order": "spins opposed in all of the Rh–Rh pairs at 5.93 Å and half at 5.94 Å", "energy_meV_per_magnetic_atom": 3.4}]}, "measured": ["The measured magnetic order is antiferromagnetic, at 3 K, by neutron diffraction, on a polycrystal (Calder et al., arXiv:1511.09431, 2015).", "The measured ordered moment of its Rh atoms is 0.66 μB, at 3 K, by neutron diffraction, on a polycrystal (Calder et al., arXiv:1511.09431, 2015).", "A real order can be non-collinear, or repeat over a longer distance than any of the few arrangements that are calculated.", "An ordered moment that is measured by neutrons includes the orbital part, and in an antiferromagnet is lowered by zero-point fluctuations of the spins, while a calculated one is the spin within a sphere."], "ground_state": {"method": "r²SCAN", "program": "dft", "energy_above_hull_meV_per_atom": 0}, "notes_on_the_results": {"notes": ["By their coarse meshes of k-points, the list's energies can be several meV off.", "The runs in the list of orders had another structure, spin state or filling of the orbitals than the ground state, so their energies don't measure the coupling of its spins.", "The magnetic order is undecided, since the lowest states are too close to rank with confidence. One of them has opposed spins and no net moment, and the values are for another.", "This is the lowest state found from 16 collinear starts. The list's distances and energies, per Rh, are from rougher runs with fewer k-points, on one structure close to the final one. With the two compared states relaxed and with the full k-points, the best other state (spins opposed in half of the pairs at 5.93 Å and none at 5.94 Å) lies within 0.1 meV per Rh of it. The list leaves out further states, from +5.3 up.", "Parallel spins gain 26 meV per Rh on leaving the crystal's symmetry, under which the electrons share a degenerate level's orbitals equally. That comes from filling some of those orbitals rather than others, together with the distortion, and mostly from the filling if the atoms hardly move.", "A distortion to a lower symmetry strains the crystal by up to 0.8% and shifts atoms by up to 0.04 Å, which is averaged out in the structure that is given. Before that averaging, Rh has 6 O (2 at 2.02, 2 at 2.04 and 2 at 2.08 Å).", "Without a U, the gap in r²SCAN of a compound with moments on an open d shell can be several times too narrow.", "The ground state leaves out spin–orbit coupling, which is strong on Rh, and can change or remove the moments, and with them the order and any gap."]}}